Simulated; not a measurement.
{"formula": "In2VTe4", "space_group": "P-3m1", "property": "magnetic ground state among collinear orders", "method": {"name": "r²SCAN+rVV10", "program": "dft", "known_error": "On insulators without a U in our tests, it told rightly whether a magnet has a net moment or is an antiferromagnet in 124 of 135, missed measured ordered moments by 0.4 μB on average, and gave an order to 9 of 22 that really have none. Its competing phases and elements may have used one too. Put on one zero, their energies agreed within 0.13 meV per atom in nine of ten, but about one magnetic run in fifty ended in another state."}, "notes": ["The moments are spins alone, and a site's is that within a sphere whose radius is about 0.4 of its atom's shortest bond.", "A label such as Te1 counts that element's sites, in the structure's order.", "The values with spin–orbit coupling rest on a further run, with no atom moved and the spins started along c. All the others leave it out.", "Without a U, the gap in r²SCAN+rVV10 of a compound with moments on an open d shell can be several times too narrow."], "caution": "Some of these results are doubtful; see the notes after them.", "values": {"magnetic_order": "antiferromagnetic", "kind_of_order_is_decided_in_this_method": false, "net_moment_μB_per_formula_unit": 0.0, "site_moments_μB": {"V": [2.6, -2.6], "Te1": [0.05, -0.05]}, "with_spin_orbit": {"sizes_of_spin_moments_μB": {"V": 2.6}}, "without_it_on_the_same_k_points": {"sizes_of_spin_moments_μB": {"V": 2.6}}, "list_of_orders": [{"order": "the ground state's order (spins opposed in none of the V–V pairs at 4.32 Å and all at 14.26 Å)", "energy_meV_per_magnetic_atom": -1.1}, {"order": "spins opposed in none of the V–V pairs at 4.32 Å and half at 14.26 Å", "energy_meV_per_magnetic_atom": -0.4}, {"order": "parallel spins", "energy_meV_per_magnetic_atom": 0}, {"order": "spins opposed in 1/3 of the V–V pairs at 4.32 Å and none at 14.26 Å", "energy_meV_per_magnetic_atom": 10.2}]}, "structure": {"cell": {"a": 4.322, "c": 14.255}, "sites": [["In", "2d", "1/3", "2/3", 0.2863], ["V", "1a", 0, 0, 0], ["Te", "2d", "1/3", "2/3", 0.0948], ["Te", "2d", "1/3", "2/3", 0.6187]], "relaxed_in": "r²SCAN+rVV10", "starting_structure": "a calculated one, made by putting other elements into a structure from the Materials Project or the Crystallography Open Database and relaxing it with the learned potential PET-OMat"}, "ground_state": {"method": "r²SCAN+rVV10", "program": "dft", "energy_above_hull_meV_per_atom": 0}, "notes_on_the_results": {"notes": ["By their coarse meshes of k-points, the list's energies can be several meV off.", "The magnetic order is undecided, since the lowest states are too close to rank with confidence. One of them has a net moment of 3.0 μB per formula unit, and the values are for another. Spins are parallel out to 12.97 Å, and opposed in all of the V–V pairs at 14.26 Å and in all at 14.90 Å. The spins form alternating (001) layers, 14.3 Å apart.", "This is the lowest state found from eight collinear starts. The list's distances and energies, per V, are from rougher runs with fewer k-points, on the structure relaxed from parallel spins. With the full k-points, and relaxed only where that promised a gain, this state lies 0.8 meV per V below parallel spins. Relaxing this order promised next to no gain, so its structure is the one to which the parallel start relaxed. The gap depends on the order: in r²SCAN+rVV10 and on the same k-points, another state, with a net moment of 3.0 μB per formula unit, has a gap that is 0.20 eV narrower. The list leaves out further states, from +27 up."]}}